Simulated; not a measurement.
{"formula": "LaMg3Pd2", "space_group": "C2/m", "property": "Bader charges", "method": {"name": "r²SCAN, with Bader's analysis of the density", "program": "our DFT code", "known_error": "In our tests on over 100 crystals, our DFT code's and VASP's mean charges of an element differed by 0.01 e in the median, and by about 0.3 e at most, in perchlorates, where our DFT code's match a calculation with all the electrons."}, "notes": ["Sites are numbered by element in the order of the structure's list, and are given only where an element's atoms differ by 0.05 e or more.", "A Bader charge is not an oxidation state: in a salt it's usually smaller, and in an alloy it also counts how the atoms share the space.", "Our own script averages the atoms' charges, and gives any maximum of the density on a bond between two like atoms of a non-metal or metalloid to those atoms.", "Electrons between the atoms, as in an electride, count as an atom's unless the density has a maximum there."], "caution": "The crystal's structure or ground state is in some doubt; see the notes after the results.", "values": {"mean_charges_e": {"La": 1.46, "Mg": 1.34, "Pd": -2.74}, "charges_of_unlike_sites_e": {"Mg1": 1.27, "Mg2": 1.43, "Mg3": 1.31, "Pd1": -3.05, "Pd2": -2.43}, "mean_basin_volumes_Å3": {"La": 25.0, "Mg": 8.7, "Pd": 40.6}}, "structure": {"cell": {"a": 16.845, "b": 4.212, "c": 8.731, "beta": 121.34}, "sites": [["La", "4i", 0.1396, 0, 0.2027], ["Mg", "4i", 0.0393, 0, 0.7028], ["Mg", "4i", 0.3191, 0, 0.0912], ["Mg", "4i", 0.3879, 0, 0.4899], ["Pd", "4i", 0.2053, 0, 0.7257], ["Pd", "4i", 0.4935, 0, 0.1491]], "relaxed_in": "r²SCAN", "starting_structure": "a calculated one from the Alexandria database"}, "ground_state": {"method": "r²SCAN", "program": "our DFT code", "energy_above_hull_meV_per_atom": 61, "magnetic_order": "none"}, "notes_on_the_results": {"notes": ["The remaining notes are on the crystal's structure and ground state.", "Another structure of this formula, one from Alexandria in space group P6/mmm, lies 41 meV per atom below the crystal."]}, "run_times": {"this_property": ["Our DFT code, r²SCAN single point with Bader charges (12 atoms, 360 k-points): 21 s on 16 vCPUs (Intel Xeon)."]}}